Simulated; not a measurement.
{"formula": "InAlAs2", "space_group": "R3m", "property": "vacancy", "of": {"defect": "In vacancy", "charge": 0}, "method": {"name": "r²SCAN+rVV10 supercell, relaxed in a fixed cell", "program": "dft", "known_error": "In 25 pure metals the vacancy's energy was 0.3 eV from the measured one on average and up to 1.1 eV off, and five vacancies other than O's in compounds with a gap were 0.2 to 1.1 eV too low; no alloy or metallic compound was checked, and of magnetic compounds only two oxides, whose O vacancies were 0.3 and 0.9 eV too high."}, "notes": ["It is in a supercell of 64 atoms that repeats every 11.7 Å.", "In the compound the chemical potential of In is at most its element's, and wherever it is lower, the vacancy costs less by as much.", "Only the neutral defect was calculated, though in a crystal with a gap a charged one may cost less."], "caution": "Some of these results are doubtful; see the notes after them.", "structure": {"cell": {"a": 4.149, "c": 20.368}, "sites": [["In", "3a", 0, 0, 0], ["Al", "3a", 0, 0, 0.4989], ["As", "3a", 0, 0, 0.1293], ["As", "3a", 0, 0, 0.6186]], "relaxed_in": "r²SCAN+rVV10", "starting_structure": "a guess, made by putting other elements into another crystal's structure, and relaxing or resizing it with learned potentials"}, "values": {"formation_energy_with_its_atom_put_in_its_element_eV": 3.65, "the_same_with_no_atom_moved_eV": 4.3, "element_as": "fcc In (space group Fm-3m)", "change_of_net_moment_muB": 0.9}, "ground_state": {"method": "r²SCAN+rVV10", "program": "dft", "energy_above_hull_meV_per_atom": 25, "magnetic_order": "none"}, "notes_on_the_results": {"notes": ["The energy with no atom moved is rough, since it adds the gain by relaxing as found on the relaxation's coarser k-points.", "Relaxing moves the nearest atoms: 4 As by 0.03 to 0.44 Å inwards. The distances that shorten by 0.4 Å or more, to under 3.6 Å, are 3 As–As from 4.15 to 3.39 Å.", "The crystal's gap in r²SCAN+rVV10 is 1.10 eV, and the vacancy leaves 3.0 empty states about 0.1 eV above the valence band.", "The final run's finer k-points raised the vacancy's energy by 0.24 eV, which is included. A learned potential (PET-OMat) gave DFT its first guess, and found no other low minimum by pushing the atoms around this vacancy. From the undistorted crystal, DFT reached the same energy. Two further starting structures for DFT had a new bond between two of the vacancy's anions. Those gave no clearly lower form.", "The remaining notes are on the crystal's structure and ground state.", "The crystal lies 25 meV per atom above another structure of this formula, one from Alexandria in space group I-42d.", "At its size, the gap in r²SCAN+rVV10 is typically 20 to 40% too narrow, by our tests, and can be under half the real one."]}, "run_times": {"this_property": ["The learned potential PET-OMat, relaxations of a supercell with a vacancy (63 atoms, 1 defect position): 27 s on 16 vCPUs (Intel Xeon).", "r²SCAN+rVV10 relaxation in a fixed cell, 9 runs (4 k-points): from 27 s (63 atoms, 5 steps) to 2.0 min (63 atoms, spin-polarised, 9 steps) on 16 vCPUs (AMD EPYC), summing to 8.9 min.", "r²SCAN+rVV10 single point, 10 runs (63 atoms, spin-polarised): from 24 s (4 k-points) to 1.7 min (3×3×3 k-mesh) on 16 vCPUs (AMD EPYC), summing to 7.2 min.", "r²SCAN+rVV10 single point, 2 runs (4 atoms): 5 s (64 k-points) and 8 s (432 k-points) on 4 vCPUs (AMD EPYC).", "Together these used 4.4 vCPU-hours.", "Its runs, timed or not, include those on the perfect crystal, but not any shared ones behind its element's energy."]}}